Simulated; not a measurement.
{"formula": "SrCl2·6H2O", "space_group": "P321", "property": "second-order optical susceptibility", "method": {"name": "r²SCAN perturbation theory to third order, for the electrons at low frequency with the ions held, on the structure from r²SCAN+rVV10", "program": "The DFT code, with our own scripts for the figures over directions", "known_error": "In our tests on 17 crystals with gaps over 1.5 eV in r²SCAN, a main entry was typically 15% from the one measured with infrared light and at worst 3 times it, in NaNO₂, and small entries were far rougher."}, "notes": ["The response has local fields but no excitons, and keeps r²SCAN's own gap, which is about 5.6 eV on its k-mesh, though a mesh can miss the band edges.", "d is half of χ⁽²⁾, in Voigt's notation with x along a and z along c. Symmetry, and Kleinman's at low frequency, gives the entries that aren't listed, and all change sign in the inverted crystal.", "A powder's d is Kurtz and Perry's root mean square over orientations, which ignores phase matching. The largest d is a size, without its sign.", "Miller's ratio is the powder's d over the cube of the mean linear susceptibility.", "The groups that contain hydrogen are held in one orientation here. In a real crystal such groups often turn or are disordered, which can average their share of the effect away.", "The remaining notes are on the crystal's structure and ground state.", "The gap in r²SCAN+rVV10 is typically 20 to 30% too narrow, by our tests."], "structure": {"cell": {"a": 7.886, "c": 4.013}, "sites": [["Sr", "1a", 0, 0, 0], ["O", "3e", 0.3245, 0, 0], ["O", "3f", 0.7768, 0, 0.5], ["H", "6g", 0.0981, 0.4472, 0.0998], ["H", "6g", 0.1129, 0.7576, 0.5185], ["Cl", "2d", "1/3", "2/3", 0.4273]], "relaxed_in": "r²SCAN+rVV10", "starting_structure": "a measured one from the Crystallography Open Database"}, "values": {"powder_d_pm_per_V": 0.17, "largest_d_with_pump_and_harmonic_polarised_alike_pm_per_V": 0.25, "light_polarised_for_that_d": "along a", "d_pm_per_V": {"d11": 0.25}, "refractive_indices_for_light_polarised": {"across c": 1.557, "along c": 1.507}, "miller_ratio_pm_per_V": 0.066}, "measured": ["Measured: refractive index 1.536 (powder, at 589 nm, in the basal plane, grain immersion in white light).", "Measured: refractive index 1.487 (at 589 nm, along c, 298 K).", "Measured: refractive index 1.536 (trigonal, at 589 nm, in the basal plane)."], "ground_state": {"method": "r²SCAN+rVV10", "program": "dft", "energy_above_hull_meV_per_atom": 0, "magnetic_order": "none"}, "run_times": {"this_property": ["r²SCAN DFPT Raman tensors and χ⁽²⁾ with their ground state (21 atoms, 16 k-points, 54-point k-mesh for the density and further k-points of its own for the field's response): 30 s on 16 vCPUs (AMD EPYC)."]}}